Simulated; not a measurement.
{"formula": "SrN", "space_group": "C2/m", "property": "infrared spectrum", "method": {"name": "r²SCAN, from the harmonic vibrations at Γ and the Born charges, with those charges from Berry phases, and with the electronic permittivity in HSE06", "program": "dft", "known_error": "In our tests of r²SCAN on 200 measured infrared and Raman lines of 41 crystals, half of the frequencies were within 1.6% and nine in ten within 7%, soft ones worst, but no intensity was compared with a measurement; none of those tests was on a magnet."}, "notes": ["In our tests HSE06's electronic permittivity was 5% below the measured one in MnO, and 7 to 25% below PBEsol+U's in four oxides.", "By symmetry, the optical modes are 8Ag + 4Bg, seen in Raman spectra alone; and 3Au + 6Bu, seen in infrared spectra alone.", "The magnetic order has less symmetry than the atoms, and the modes are averaged over its domains, so any splitting that it causes is left out.", "The lines are at their harmonic, transverse frequencies. Stability away from Γ wasn't calculated. Intensities are areas, averaged over directions and for a mole of the formula as it's written. A relative one has the largest as 100, and is null where symmetry forbids the line. Brackets give the direction of the field that is absorbed. Only the main shares of the kinetic energy are given. A line with no motion named may still stretch bonds.", "The remaining notes are on the crystal's structure and ground state.", "r²SCAN can choose the wrong magnetic order, or give one to a crystal that really has none."], "caution": "Some of these results are doubtful; see the notes after them.", "structure": {"cell": {"a": 13.495, "b": 3.79, "c": 6.704, "beta": 94.39}, "sites": [["Sr", "4i", 0.144, 0, 0.4114], ["Sr", "4i", 0.3459, 0, 0.1121], ["N", "4i", 0.2545, 0, 0.7515], ["N", "4i", 0.4781, 0, 0.4156]], "relaxed_in": "r²SCAN", "starting_structure": "a measured one from the Crystallography Open Database"}, "values": {"infrared_active_lines": 9, "strongest_line_cm-1": 276, "its_intensity_km_per_mol": 464, "total_intensity_km_per_mol": 1230, "highest_polar_longitudinal_frequency_cm-1": 450, "lines": [{"frequency_cm-1": 100, "symmetry": "Au (∥ b)", "relative_intensity": 0, "raman_active": false, "kinetic_energy": "Sr 95%"}, {"frequency_cm-1": 105, "symmetry": "Bg", "relative_intensity": null, "raman_active": true, "kinetic_energy": "Sr 97%"}, {"frequency_cm-1": 107, "symmetry": "Ag", "relative_intensity": null, "raman_active": true, "kinetic_energy": "Sr 96%"}, {"frequency_cm-1": 114, "symmetry": "Bg", "relative_intensity": null, "raman_active": true, "kinetic_energy": "Sr 98%"}, {"frequency_cm-1": 118, "symmetry": "Bu (⊥ b)", "relative_intensity": 0, "raman_active": false, "kinetic_energy": "Sr 96%"}, {"frequency_cm-1": 122, "symmetry": "Ag", "relative_intensity": null, "raman_active": true, "kinetic_energy": "Sr 99%"}, {"frequency_cm-1": 175, "symmetry": "Ag", "relative_intensity": null, "raman_active": true, "kinetic_energy": "Sr 99%"}, {"frequency_cm-1": 178, "symmetry": "Bu (⊥ b)", "relative_intensity": 1, "raman_active": false, "kinetic_energy": "Sr 84%, N 16%"}, {"frequency_cm-1": 180, "symmetry": "Au (∥ b)", "relative_intensity": 17, "raman_active": false, "kinetic_energy": "N 88%", "motion": "shifts N₂ groups"}, {"frequency_cm-1": 194, "symmetry": "Ag", "relative_intensity": null, "raman_active": true, "kinetic_energy": "Sr 94%"}, {"frequency_cm-1": 202, "symmetry": "Bu (⊥ b)", "relative_intensity": 15, "raman_active": false, "kinetic_energy": "N 75%, Sr 25%", "motion": "shifts N₂ groups"}, {"frequency_cm-1": 268, "symmetry": "Bu (⊥ b)", "relative_intensity": 83, "raman_active": false, "kinetic_energy": "N 86%"}, {"frequency_cm-1": 273, "symmetry": "Bu (⊥ b)", "relative_intensity": 23, "raman_active": false, "kinetic_energy": "N 95%", "motion": "shifts N₂ groups"}, {"frequency_cm-1": 274, "symmetry": "Ag", "relative_intensity": null, "raman_active": true, "kinetic_energy": "N 91%"}, {"frequency_cm-1": 276, "symmetry": "Au (∥ b)", "relative_intensity": 100, "raman_active": false, "kinetic_energy": "N 93%"}, {"frequency_cm-1": 279, "symmetry": "Bg", "relative_intensity": null, "raman_active": true, "kinetic_energy": "N 95%"}, {"frequency_cm-1": 306, "symmetry": "Bg", "relative_intensity": null, "raman_active": true, "kinetic_energy": "N 100%", "motion": "turns N₂ groups"}, {"frequency_cm-1": 310, "symmetry": "Ag", "relative_intensity": null, "raman_active": true, "kinetic_energy": "N 99%", "motion": "turns N₂ groups"}, {"frequency_cm-1": 409, "symmetry": "Bu (⊥ b)", "relative_intensity": 26, "raman_active": false, "kinetic_energy": "N 96%"}, {"frequency_cm-1": 420, "symmetry": "Ag", "relative_intensity": null, "raman_active": true, "kinetic_energy": "N 99%"}, {"frequency_cm-1": 1484, "symmetry": "Ag", "relative_intensity": null, "raman_active": true, "kinetic_energy": "N 100%", "motion": "stretches N–N"}]}, "ground_state": {"method": "r²SCAN", "program": "dft", "energy_above_hull_meV_per_atom": 0, "magnetic_order": "antiferromagnetic"}, "notes_on_the_results": {"notes": ["The second strongest line, at 268 cm⁻¹, is 83% as strong as the strongest, so a small error could make them change places.", "The Born charges, as means over directions and each element's atoms, are 2.08 for Sr and −2.08 for N.", "The remaining notes are on the crystal's structure and ground state.", "Where a spin is spread over several atoms, as here, the gap in r²SCAN was typically about half of HSE06's in our tests."]}, "run_times": {"this_property": ["r²SCAN finite-difference Γ-point phonons with their ground state (16 atoms, 120 k-points, spin-polarised): 28 min on 16 vCPUs (AMD EPYC).", "r²SCAN single point with Berry-phase polarisation, 25 runs (16 atoms, 150 k-points, spin-polarised): 69 s to 2.8 min each on 16 vCPUs (AMD EPYC), summing to 57 min.", "HSE06 single point (16 atoms, 3×3×3 k-mesh, spin-polarised): 2.8 min on 16 vCPUs (AMD EPYC).", "HSE06 DFPT permittivity and Born charges with their ground state (16 atoms, 3×3×3 k-mesh, 4×4×4 k-mesh for the field's response in a reduced basis, 2×2×2 k-mesh for the exact exchange in that response, spin-polarised): 45 min on 32 vCPUs (AMD EPYC).", "Together these used 47 vCPU-hours."]}}